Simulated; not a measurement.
{"formula": "W3Se4S2", "space_group": "P-6m2", "property": "Pockels effect", "method": {"name": "r²SCAN perturbation theory for χ⁽²⁾, the Raman tensors and the Born charges, and r²SCAN+rVV10 finite displacements for the vibrations at Γ, in a clamped cell at 0 K and at low optical frequency", "program": "The DFT code, with our own scripts for combining those by Veithen, Gonze and Ghosez's formula", "known_error": "In our tests on three crystals whose gaps in r²SCAN are under 1.5 eV, CdSe's r was 0.9 times the measured one, GaAs's 1.4 times, and CuCl's had the wrong sign."}, "notes": ["r is in Voigt's notation, with x along a and z along c. Symmetry gives the entries that aren't listed, and all change sign in the inverted crystal.", "Each largest value is over all polarisations of the light and directions of the field. The field's sense, which isn't given, is the one that makes r positive, and its parts' signs follow that.", "A field E changes the refractive index n by −n³rE/2.", "The values leave out spin–orbit coupling.", "The remaining notes are on the crystal's structure and ground state.", "With spin–orbit coupling a gap in r²SCAN+rVV10 is usually too narrow, so it needn't be nearer the real one than the gap without."], "caution": "The crystal's structure or ground state is in some doubt; see the notes after the results.", "structure": {"cell": {"a": 3.253, "c": 20.001}, "sites": [["W", "1a", 0, 0, 0], ["W", "2h", "1/3", "2/3", 0.3197], ["Se", "2g", 0, 0, 0.2356], ["Se", "2g", 0, 0, 0.4038], ["S", "2h", "1/3", "2/3", 0.0768]], "relaxed_in": "r²SCAN+rVV10", "starting_structure": "a calculated one from the Alexandria database"}, "values": {"largest_r_pm_per_V": 0.08, "largest_n3r_pm_per_V": 4.06, "largest_n3r_over_the_permittivity_along_the_field_pm_per_V": 0.3, "of_the_largest_r": {"light_polarised": "along a", "field": "at θ = 90° from z and φ = 90° from x", "electrons_part_pm_per_V": 0.12, "ions_part_pm_per_V": -0.04, "clamped_permittivity_along_the_field": 13.9, "vibrations_that_give_most": [{"frequency_cm-1": 251, "part_pm_per_V": -0.06, "kinetic_energy": "54% on Se and 46% on W"}, {"frequency_cm-1": 342, "part_pm_per_V": 0.02, "kinetic_energy": "74% on S and 26% on W"}]}, "of_the_largest_n3r_over_the_permittivity": {"light_polarised": "along a", "field": "at θ = 52° from z and φ = 90° from x", "refractive_index": 3.705, "r_pm_per_V": 0.06, "electrons_part_pm_per_V": 0.09, "ions_part_pm_per_V": -0.03, "clamped_permittivity_along_the_field": 10.6, "vibrations_that_give_most": [{"frequency_cm-1": 251, "part_pm_per_V": -0.05, "kinetic_energy": "54% on Se and 46% on W"}, {"frequency_cm-1": 342, "part_pm_per_V": 0.02, "kinetic_energy": "74% on S and 26% on W"}]}, "r_pm_per_V": {"r22": 0.08}, "electrons_parts_pm_per_V": {"r22": 0.12}, "ions_parts_pm_per_V": {"r22": -0.04}, "refractive_indices_for_light_polarised": {"across c": 3.705, "along c": 2.302}}, "ground_state": {"method": "r²SCAN+rVV10", "program": "dft", "energy_above_hull_meV_per_atom": 21, "magnetic_order": "none"}, "notes_on_the_results": {"notes": ["The electrons' response keeps r²SCAN's own gap, which is about 1.1 eV on its k-mesh, though a mesh can miss the band edges. The cell is clamped, as above its acoustic resonances, so the part that a piezoelectric strain adds is left out.", "The product n³r is largest for about the same light and field as r.", "The remaining notes are on the crystal's structure and ground state.", "In a separate calculation of its elastic constants at 0 K, a strain lowered the structure's energy, so it came out mechanically unstable. These values are for it undistorted.", "At its size, the gap in r²SCAN+rVV10 is typically 20 to 40% too narrow, by our tests, and can be under half the real one."]}, "run_times": {"this_property": ["r²SCAN DFPT Raman tensors and χ⁽²⁾ with their ground state (9 atoms, 98 k-points, 588-point k-mesh for the density and further k-points of its own for the field's response): 5.1 min on 16 vCPUs (AMD EPYC).", "r²SCAN+rVV10 finite-difference Γ-point phonons with their ground state (9 atoms, 200 k-points): 58 s on 16 vCPUs (AMD EPYC).", "r²SCAN DFPT permittivity and Born charges with their ground state (9 atoms, 200 k-points, further k-points of its own for the field's response): 26 s on 16 vCPUs (AMD EPYC).", "Together these used 1.7 vCPU-hours."]}}